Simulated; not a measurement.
{"formula": "Li2PbSiSeS3", "space_group": "Cm", "property": "effective masses", "method": {"name": "r²SCAN without spin–orbit coupling or phonons, as the bare bands' conductivity masses, averaged over each edge's carriers at 300 K", "program": "The DFT code and BoltzTraP2 26.3.1", "known_error": "Without spin–orbit coupling, masses in compounds of Tl, Pb, Bi, Po or At can be far off, and in our tests on two lead chalcogenides were about four times the measured ones or more."}, "notes": ["A carrier's mass is the harmonic mean over directions.", "The distance to the next band is the least at one k-point, among the states within 0.1 eV of the edge.", "Spin–orbit coupling on its heavy atoms can change the masses markedly.", "Coordinates of k are in the reciprocal axes of the conventional cell.", "The remaining notes are on the crystal's structure and ground state.", "The gap in r²SCAN is typically 20 to 30% too narrow, by our tests.", "With spin–orbit coupling a gap in r²SCAN is usually too narrow, so it needn't be nearer the real one than the gap without."], "structure": {"cell": {"a": 7.922, "b": 9.161, "c": 6.066, "beta": 129.62}, "sites": [["Li", "4b", 0, 0.2417, 0], ["Pb", "2a", 0.5013, 0, 0.521], ["Si", "2a", 0.9707, 0, 0.4809], ["Se", "2a", 0.3316, 0, 0.8786], ["S", "2a", 0.9397, 0, 0.1056], ["S", "4b", 0.3229, 0.3094, 0.4926]], "relaxed_in": "r²SCAN", "starting_structure": "a calculated one from the Open Quantum Materials Database"}, "values": {"electron_mass_mₑ": 0.49, "electron_masses_by_direction_mₑ": {"at 20° from the normal to the ab plane": 0.32, "along b": 0.48, "at 20° from a": 1.1}, "electron_density_of_states_mass_mₑ": 2.3, "effective_density_of_conduction_states_at_300_K_per_cm3": 8.9e+19, "conduction_bottom_at": "near k = (0.16, 0.72, 0.26)", "distance_to_the_next_conduction_band_eV": 0.44, "hole_mass_mₑ": 0.58, "hole_masses_by_direction_mₑ": {"at 14° from c": 0.31, "along b": 0.88, "at 14° from the normal to the bc plane": 1.2}, "hole_density_of_states_mass_mₑ": 2.0, "effective_density_of_valence_states_at_300_K_per_cm3": 7.1e+19, "valence_top_at": "zone-boundary point k = (0.5, 0.5, −0.5)", "distance_to_the_next_valence_band_eV": 0.18}, "ground_state": {"method": "r²SCAN", "program": "dft", "energy_above_hull_meV_per_atom": 24, "magnetic_order": "none"}, "run_times": {"this_property": ["r²SCAN single point with band energies (8 atoms, 60 k-points, bands at 100 k-points): 15 s on 4 vCPUs (Intel Xeon).", "r²SCAN single point with band energies, 4 runs (8 atoms, 60 k-points): from 8 s to 16 s (both of those: bands at 320 k-points) on 16 vCPUs, summing to 44 s.", "BoltzTraP2, band interpolation and Boltzmann transport (8 atoms, 5 bands, 615 irreducible k-points): 7 s on 4 vCPUs (Intel Xeon).", "Together these used 13 vCPU-minutes."]}}